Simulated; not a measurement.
{"formula": "LaAu3Ge", "space_group": "Cm", "property": "surface energy and work function", "of": {"face": "(1 1 -1)", "terminations": ["half a plane of Au, with Au at 0.90 Å and Ge at 1.65 Å beneath it as cut", "half a plane of Au, with La at 0.88 Å beneath it as cut"]}, "method": {"name": "r²SCAN on a slab", "program": "dft", "known_error": "In our r²SCAN tests, work functions were 0.2 eV too low on average and up to 0.7 (37 faces of 16 crystals), and five elements' mean surface energies within 21% of measurement; compounds' are untested."}, "notes": ["The surface stress is rough: in our test on one face of a metal, it went from 0.8 to 1.9 N/m with the mesh and the thickness.", "The cut leaves half of one plane on each side, and a face that ends in a whole plane can have very different values.", "The cut breaks 19.4 La–Au (3.29 to 3.61 Å), 9.7 Au–Au (2.81 to 2.91 Å), 7.8 La–Ge (3.34 to 3.57 Å) and 3.9 Au–Ge (2.54 to 2.58 Å) bonds per nm², for the two new faces together.", "The slab's two sides differ, so its energy and stress are their means, and any pair of numbers is in the order of the terminations.", "The slab is bare and stoichiometric. A learned potential (PET-OMat) chose its cut and starting positions, from which r²SCAN relaxed it, with its middle held. A reconstruction may have been missed, and no other thickness was tried.", "The values leave out spin–orbit coupling."], "caution": "Some of these results are doubtful; see the notes after them.", "values": {"mean_surface_energy_J_per_m2": 0.92, "work_function_eV": [4.54, 3.56], "mean_tensile_surface_stress_averaged_over_directions_N_per_m": 0.7, "outer_atoms_move_out_from_slab_middle_A": [{"Au": -0.7}, {"Au": 0.56}]}, "structure": {"cell": {"a": 6.564, "b": 6.557, "c": 6.027, "beta": 123.1}, "sites": [["La", "2a", 0, 0, 0], ["Au", "2a", 0.3724, 0, 0.7926], ["Au", "4b", 0.4962, 0.2218, 0.4816], ["Ge", "2a", 0.6748, 0, 0.2741]], "relaxed_in": "r²SCAN", "starting_structure": "a calculated one from the Alexandria database", "slab": {"atoms": 40, "thickness_A": 16.9, "surface_cell": {"a": 6.02, "b": 8.9, "gamma": 105.9}}}, "ground_state": {"method": "r²SCAN", "program": "dft", "energy_above_hull_meV_per_atom": 34, "magnetic_order": "none"}, "notes_on_the_results": {"notes": ["Relaxing moves Au atoms by up to 3.3 Å, so the values are of a face that has rearranged, and may no longer end as it was cut.", "Another cut of this face gives 0.85 J/m², as the mean of its two sides.", "The remaining notes are on the crystal's structure and ground state.", "The crystal's relaxation moved far from the starting structure."]}, "run_times": {"this_property": ["The learned potential PET-OMat, first guess at the structure, which DFT may not use (5 atoms): 10 s on 4 vCPUs (AMD EPYC).", "The learned potential PET-OMat, screening and relaxations of candidate slabs, 3 runs (at most 112 atoms): from 61 s (1 face) to 2.6 min (12 faces) on 16 vCPUs, summing to 4.7 min.", "r²SCAN relaxation in a fixed cell (30 atoms, 36 k-points, cell with vacuum, 7 steps): 7 s on one H100 GPU.", "r²SCAN single point, 3 runs: from 1.7 min (5 atoms, 1,872 k-points) to 4.5 min (30 atoms, 81 k-points, cell with vacuum) on 4 vCPUs (Intel Xeon), summing to 8.2 min.", "r²SCAN relaxation in a fixed cell, 4 runs (cell with vacuum): from 87 s (20 atoms, 64 k-points, 6 steps) to 11 min (40 atoms, 30 k-points, 12 steps) on 16 vCPUs, summing to 22 min.", "r²SCAN single point, 7 runs: from 37 s (10 atoms, 936 k-points) to 5.7 min (40 atoms, 63 k-points, cell with vacuum) on 16 vCPUs, summing to 13 min.", "Together these used 11 vCPU-hours and 7 s of an H100.", "These runs were for 5 cuts of its faces together."]}}